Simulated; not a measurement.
{"subject": "Diffusion of Ni along the Σ5 (310)[001] symmetric tilt boundary of W (bcc)", "series": ["Solutes and the host's own atoms diffusing along the Σ5 (310)[001] symmetric tilt boundary of W (bcc), in which the moving element changes", "Diffusion of Ni along grain boundaries of W (bcc), in which the boundary changes", "Diffusion of Ni along the Σ5 (310)[001] symmetric tilt boundary of metals, in which the host changes"], "method": "Plane-wave PAW r²SCAN, at a cutoff of 480 eV, with no spin–orbit coupling, zero-point energy, tunnelling or entropy. The periodic cell has 130 sites and one defect, 9.4 Å from its images. Its size is fixed, as are the atoms at its second boundary, 13.3 Å away. The perfect crystal's cell has 128 sites, and meshes that are about as dense. A learned potential proposed the defect's forms and the hops between them, some of several atoms at once, within about 4.5 Å of the boundary. An optimiser of ours then relaxed on r²SCAN's forces the forms that might be lowest, and the forms and saddles of the lowest routes, aiming at 0.03 eV/Å, on 5 k-points and with a Gaussian smearing of 0.25 eV. Hops in which atoms pass from site to site in a ring round the cell were left out. Each relaxed hop was traced from end to end, in steps that move no atom by more than about 1 Å, so a short one may have no points but its ends and its top. No frequencies were calculated. Each energy is a single point on 26 k-points, with a search for lower electronic states, extrapolated from a smearing of 0.15 eV. There the program solves a few k-points and interpolates to the rest, and the search's trials take a coarser mesh. The other methods are such single points on r²SCAN's deciding structures, on 26 k-points, scaled to their own volume of W: PBEsol (360 eV, lengths × 0.9952) and RPBE (360 eV, lengths × 1.0091). Lengths, charges and moments are r²SCAN's. A route is a chain of hops that carries Ni on without end, at least partly along the named direction, and its migration barrier is its highest point over that defect's lowest form. A guest and its vacancy or extra atom travel together, within about half the cell's width, so routes on which they part are left out. Each activation energy counts from the lowest state in its own cell, so where the boundary binds the mover it can have a higher one than the crystal and still carry more. An activation energy adds the cost of forming that defect from the lowest state of Ni in the same cell, with the host's atoms taken from or given to the perfect crystal.", "known_errors": "In random cases without a gap, a second search, twice as hard and on another potential, changed the easiest direction's value by 0.03 eV on average (2% of the mean value), and by over 0.1 eV in 4 of 32, and the other direction's by 0.02 eV on average (1% of the mean value), and by over 0.1 eV in 3 of 32. In tests, mostly of metals' grain boundaries, a new search in a cell of about twice the area changed the easiest direction's value by 0.15 eV on average (8% of the mean value), and by over 0.1 eV in 7 of 12, and the other direction's by 0.13 eV on average (6% of the mean value), and by over 0.1 eV in 3 of 11. One ordered boundary or interface at 0 K isn't a real one, which is more disordered and has many routes.", "lab_check": "This sort missed its lab check, of activation energies in metals. Differences between guests in one metal were off by 0.41 eV, or 148% of their measured size. Differences between metals' self-diffusion were off by 0.50 eV, or 54% of their measured size. Most guests' measurements are of the triple product, which includes segregation, and were compared with the route's top over the guest in the perfect crystal. The median of three of our higher-energy boundaries stood for a polycrystal. Each was taken in its easiest direction, though a real polycrystal needs the harder ones too.", "clean_boundary": {"method": "r²SCAN", "crystal": "bcc", "sigma": 5, "disorientation_deg": 36.87, "energy_J_m2": 2.387, "excess_volume_A": 0.31, "work_of_separation_J_m2": 5.77, "roomiest_hole_radius_A": 2.23, "roomiest_hole_radius_in_the_bulk_A": 1.77, "repeat_in_coincidence_cells": 1, "found_by": "A search of 2,115 trials on interatomic potentials, ranked by the learned PET-MAD, varied the grains' slide, the boundary's number of atoms and its repeat, at the crystal's composition. r²SCAN relaxed the lowest candidates, and this is the lowest of those that ended soundly, or the simplest that ties with it."}, "in_the_perfect_crystal": [{"defect": "Ni on a site", "searched": {"PET-MAD": {"starts": 5, "forms": 1}, "r²SCAN": {"forms": 1}}, "forms": [{"form": "A", "Ni": {"neighbours_A": {"W": [2.73, 2.73, 2.74, 2.74, 2.74, 2.74, 2.74, 2.74, 3.13, 3.13, 3.13, 3.13, 3.13, 3.13]}, "next_atom_beyond_those_A": 4.47, "Voronoi_volume_A3": 15.7, "from_the_nearest_W_site_A": 0.0, "Bader_charge_e": -0.32, "moment_muB": 0.0}, "over_the_lowest_form_eV": {"r²SCAN": 0.0}}], "lowest_form_over_the_lowest_state_of_Ni_here_eV": {"r²SCAN": 0.0, "PBEsol": 0.0, "RPBE": 0.0}}, {"defect": "Ni in place of W, with one W vacancy", "searched": {"PET-MAD": {"starts": 25, "forms": 5, "paths": 15}, "r²SCAN": {"forms": 2, "paths": 2}}, "forms": [{"form": "A", "Ni": {"neighbours_A": {"W": [2.72, 2.72, 2.72, 2.73, 2.73, 2.73, 2.77, 3.08, 3.08, 3.08, 3.16, 3.16, 3.16]}, "next_atom_beyond_those_A": 4.41, "Voronoi_volume_A3": 17.1, "from_the_nearest_W_site_A": 0.04, "Bader_charge_e": -0.33, "moment_muB": 0.0}, "emptiest_W_site_before_it_was_emptied": {"neighbours_A": {"W": [2.74, 2.74, 2.74, 2.74, 2.74, 2.74, 2.74, 2.74, 3.17, 3.17, 3.17, 3.17, 3.17, 3.17]}, "next_atom_beyond_those_A": 4.48, "Voronoi_volume_A3": 15.9}, "nearest_atom_to_that_site_now_A": 2.68, "Ni_to_that_A": 2.7, "over_the_lowest_form_eV": {"r²SCAN": 0.0}}, {"form": "B", "Ni": {"neighbours_A": {"W": [2.67, 2.67, 2.68, 2.68, 2.77, 2.77, 2.78, 2.78, 3.11, 3.12, 3.13, 3.14, 3.22]}, "next_atom_beyond_those_A": 4.39, "Voronoi_volume_A3": 15.8, "from_the_nearest_W_site_A": 0.07, "Bader_charge_e": -0.43, "moment_muB": 0.0}, "emptiest_W_site_before_it_was_emptied": {"neighbours_A": {"W": [2.74, 2.74, 2.74, 2.74, 2.74, 2.74, 2.74, 2.74, 3.17, 3.17, 3.17, 3.17, 3.17, 3.17]}, "next_atom_beyond_those_A": 4.48, "Voronoi_volume_A3": 15.9}, "nearest_atom_to_that_site_now_A": 2.7, "Ni_to_that_A": 3.1, "over_the_lowest_form_eV": {"r²SCAN": 0.36}}], "lowest_form_over_the_lowest_state_of_Ni_here_eV": {"r²SCAN": 3.32, "PBEsol": 3.19, "RPBE": 2.97}, "main_hops": [{"hop": 1, "between_forms": ["A", "A"], "atoms_that_move_A": [["Ni", 2.66]], "Ni_at_the_top": {"neighbours_A": {"W": [2.62, 2.62, 2.63, 2.63, 2.63, 2.63]}, "next_atom_beyond_those_A": 3.39, "Voronoi_volume_A3": 18.9, "Bader_charge_e": -0.23, "moment_muB": 0.72}, "top_over_its_two_ends_eV": {"r²SCAN": [0.78, 0.78]}, "top_over_the_lowest_form_eV": {"r²SCAN": 0.78}}, {"hop": 2, "between_forms": ["A", "B"], "atoms_that_move_A": [["W", 2.64]], "W_at_the_top": {"neighbours_A": {"Ni": [2.59], "W": [2.61, 2.61, 2.73, 2.73, 2.75]}, "next_atom_beyond_those_A": 3.12, "Voronoi_volume_A3": 19.2, "Bader_charge_e": 0.17, "moment_muB": 0.0}, "top_over_its_two_ends_eV": {"r²SCAN": [1.75, 1.39]}, "top_over_the_lowest_form_eV": {"r²SCAN": 1.75}}], "lowest_route_in_any_direction": {"hops_in_a_repeat": 5, "repeat_A": 2.74, "highest_hop": 2, "migration_barrier_eV": {"r²SCAN": 1.75, "PBEsol": 1.58, "RPBE": 1.56}}}, {"defect": "Ni as an interstitial, or on a site beside an interstitial W atom", "searched": {"PET-MAD": {"starts": 34, "forms": 1, "paths": 42}, "r²SCAN": {"forms": 1, "paths": 2}}, "forms": [{"form": "A", "Ni": {"neighbours_A": {"W": [2.16, 2.16, 2.16, 2.16]}, "next_atom_beyond_those_A": 2.83, "Voronoi_volume_A3": 12.1, "from_the_nearest_W_site_A": 1.77, "Bader_charge_e": -0.89, "moment_muB": 0.0}, "over_the_lowest_form_eV": {"r²SCAN": 0.0}}], "lowest_form_over_the_lowest_state_of_Ni_here_eV": {"r²SCAN": 5.7, "PBEsol": 5.69, "RPBE": 5.55}, "main_hops": [{"hop": 1, "between_forms": ["A", "A"], "atoms_that_move_A": [["Ni", 1.12]], "Ni_at_the_top": {"neighbours_A": {"W": [2.09, 2.16, 2.16, 2.44, 2.46]}, "next_atom_beyond_those_A": 2.97, "Voronoi_volume_A3": 12.5, "Bader_charge_e": -0.82, "moment_muB": 0.0}, "top_over_its_two_ends_eV": {"r²SCAN": [0.11, 0.11]}, "top_over_the_lowest_form_eV": {"r²SCAN": 0.11}}], "lowest_route_in_any_direction": {"hops_in_a_repeat": 4, "repeat_A": 3.17, "highest_hop": 1, "migration_barrier_eV": {"r²SCAN": 0.11, "PBEsol": 0.1, "RPBE": 0.09}}}], "at_the_boundary": [{"defect": "Ni on a site", "searched": {"PET-MAD": {"starts": 21, "forms": 5}, "r²SCAN": {"forms": 1}}, "forms": [{"form": "A", "Ni": {"height_A": 1.39, "neighbours_A": {"W": [2.51, 2.52, 2.62, 2.65, 2.72, 2.74, 2.93, 2.94, 2.95, 2.98]}, "next_atom_beyond_those_A": 3.36, "Voronoi_volume_A3": 15.8, "from_the_nearest_W_site_A": 0.3, "Bader_charge_e": -0.5, "moment_muB": 0.0}, "over_the_lowest_form_eV": {"r²SCAN": 0.0}}], "lowest_form_over_the_lowest_state_of_Ni_here_eV": {"r²SCAN": 0.36, "PBEsol": 0.32, "RPBE": 0.21}}, {"defect": "Ni in place of W, with one W vacancy", "not_calculated": "The learned potential put this defect's forms, and any routes that it found, over 1 eV above another's."}, {"defect": "Ni as an interstitial, or on a site beside an interstitial W atom", "searched": {"PET-MAD": {"starts": 155, "forms": 32, "paths": 60}, "r²SCAN": {"forms": 3, "paths": 3, "further_tops_looked_at": 1}}, "forms": [{"form": "A", "Ni": {"height_A": 0.0, "neighbours_A": {"W": [2.32, 2.32, 2.47, 2.47, 2.51, 2.51, 2.53, 2.53, 2.94]}, "next_atom_beyond_those_A": 3.78, "Voronoi_volume_A3": 12.2, "from_the_nearest_W_site_A": 2.02, "Bader_charge_e": -0.94, "moment_muB": 0.0}, "over_the_lowest_form_eV": {"r²SCAN": 0.0}}, {"form": "B", "Ni": {"height_A": 1.25, "neighbours_A": {"W": [2.28, 2.33, 2.48, 2.54, 2.57, 2.62, 2.67, 2.9, 2.98]}, "next_atom_beyond_those_A": 3.46, "Voronoi_volume_A3": 13.7, "from_the_nearest_W_site_A": 1.03, "Bader_charge_e": -0.76, "moment_muB": 0.0}, "W_atom_farthest_off_a_site": {"height_A": 0.49, "neighbours_A": {"Ni": [2.28], "W": [2.45, 2.53, 2.63, 2.67, 2.69, 2.92, 2.95, 2.96]}, "next_atom_beyond_those_A": 3.17, "Voronoi_volume_A3": 14.6, "from_the_nearest_W_site_A": 1.34}, "Ni_to_that_A": 2.28, "host_atoms_well_off_their_sites": 1, "over_the_lowest_form_eV": {"r²SCAN": 1.22}}], "lowest_form_over_the_lowest_state_of_Ni_here_eV": {"r²SCAN": 0.0, "PBEsol": 0.0, "RPBE": 0.0}, "main_hops": [{"hop": 1, "between_forms": ["A", "B"], "atoms_that_move_A": [["Ni", 2.49], ["W", 1.36]], "Ni_at_the_top": {"height_A": 0.7, "neighbours_A": {"W": [2.28, 2.33, 2.34, 2.52, 2.59, 2.64, 2.89]}, "next_atom_beyond_those_A": 3.33, "Voronoi_volume_A3": 14.5, "Bader_charge_e": -0.67, "moment_muB": 0.0}, "top_over_its_two_ends_eV": {"r²SCAN": [2.73, 1.51]}, "top_over_the_lowest_form_eV": {"r²SCAN": 2.73}}], "lowest_route_along_[001]": {"hops_in_a_repeat": 3, "repeat_A": {"[001]": 1.58, "[1-30]": 5.01}, "highest_hop": 1, "migration_barrier_eV": {"r²SCAN": 2.73, "PBEsol": 2.45, "RPBE": 2.39}}, "lowest_route_along_[1-30]": {"hops_in_a_repeat": 3, "repeat_A": {"[001]": 1.58, "[1-30]": 5.01}, "highest_hop": 1, "migration_barrier_eV": {"r²SCAN": 2.73, "PBEsol": 2.45, "RPBE": 2.39}}}], "result": {"in the perfect crystal": {"carried_in_r²SCAN_by": "Ni in place of W, with one W vacancy", "activation_energy_eV": {"r²SCAN": 5.07, "PBEsol": 4.77, "RPBE": 4.53}}, "along [001]": {"carried_in_r²SCAN_by": "Ni as an interstitial, or on a site beside an interstitial W atom", "activation_energy_eV": {"r²SCAN": 2.73, "PBEsol": 2.45, "RPBE": 2.39}}, "along [1-30]": {"carried_in_r²SCAN_by": "Ni as an interstitial, or on a site beside an interstitial W atom", "activation_energy_eV": {"r²SCAN": 2.73, "PBEsol": 2.45, "RPBE": 2.39}}, "segregation_energy_eV_negative_if_bound": {"r²SCAN": -1.34, "PBEsol": -1.27, "RPBE": -1.08}, "easiest_top_over_the_lowest_state_in_the_perfect_crystal_eV": {"r²SCAN": 1.4, "PBEsol": 1.18, "RPBE": 1.32}, "easiest_direction_less_the_perfect_crystal_eV": {"r²SCAN": -2.34, "PBEsol": -2.32, "RPBE": -2.13}, "agreement": "The methods agree on the sign. In r²SCAN, PBEsol and RPBE the activation energy is lower along the boundary. They span 0.21 eV, or 9% of the largest.", "with_the_segregation_energy_counted": {"about": "That difference plus the segregation energy is the change in the activation energy of the flux of Ni, while it's dilute and in equilibrium with the perfect crystal. A strongly bound one soon fills its sites, and then gains less.", "easiest_direction_less_the_perfect_crystal_eV": {"r²SCAN": -3.68, "PBEsol": -3.59, "RPBE": -3.21}, "agreement": "The methods agree on the sign. In r²SCAN, PBEsol and RPBE that flux has a lower activation energy along the boundary. They span 0.47 eV, or 13% of the largest."}, "log10_rates": {"about": "The common logarithm of (kT/h) exp(−E/kT), per second, with that activation energy as E. The prefactor is assumed, and entropies and correlation are left out, so it may be off by a few powers of ten.", "at_100_C": {"easiest direction": {"r²SCAN": -24.0, "PBEsol": -20.2, "RPBE": -19.4, "spread": 4.6}, "perfect crystal": {"r²SCAN": -55.6, "PBEsol": -51.5, "RPBE": -48.3, "spread": 7.3}}, "at_400_C": {"easiest direction": {"r²SCAN": -7.3, "PBEsol": -5.2, "RPBE": -4.7, "spread": 2.6}, "perfect crystal": {"r²SCAN": -24.8, "PBEsol": -22.6, "RPBE": -20.8, "spread": 4.0}}}}, "structures": {"of": "Ni as an interstitial, or on a site beside an interstitial W atom, at the boundary, relaxed in r²SCAN", "cell_A": [[7.9225, 5.0106, 0.0], [-7.9225, 5.0106, 0.0], [0.0, 0.0, 26.6772]], "boundary_at_z_A": 13.34, "symbols": "W W W W W W W W W W W W W W W W W W W W W W W W W W W W W W W W W W W W W W W W W W W W W W W W W W W W W W W W W W W W W W W W W W W W W W W W W W W W W W W W W W W W W W W W W W W W W W W W W W W W W W W W W W W W W W W W W W W W W W W W W W W W W W W W W W Ni", "lowest_form_A": [[-1.58, 9.49, 0.0], [-1.21, 6.52, 1.23], [-1.96, 6.52, 25.45], [1.58, 9.49, 0.0], [1.96, 6.52, 1.23], [1.21, 6.52, 25.45], [3.17, 4.48, 0.0], [3.54, 1.51, 1.23], [2.8, 1.51, 25.45], [4.75, 9.49, 0.0], [5.13, 6.52, 1.23], [4.38, 6.52, 25.45], [7.92, 9.49, 0.0], [8.3, 6.52, 1.23], [7.55, 6.52, 25.45], [-2.88, 8.52, 2.14], [-2.88, 5.5, 3.15], [-1.3, 7.52, 4.16], [-2.89, 9.52, 5.15], [-2.9, 6.51, 6.14], [-1.31, 8.52, 7.15], [-4.49, 5.5, 8.14], [-2.91, 7.51, 9.14], [-1.33, 9.52, 10.15], [-1.34, 6.51, 11.18], [-2.83, 8.51, 12.1], [-3.14, 5.51, 13.35], [-3.29, 8.58, 14.75], [-1.82, 6.48, 15.52], [-1.8, 9.55, 16.59], [-3.42, 7.5, 17.57], [-1.85, 5.51, 18.52], [-1.85, 8.52, 19.53], [-3.44, 6.51, 20.54], [-0.28, 9.52, 21.53], [-1.87, 7.52, 22.52], [-3.46, 5.5, 23.52], [-3.46, 8.52, 24.54], [0.29, 8.52, 2.14], [0.29, 5.5, 3.15], [1.87, 7.52, 4.16], [0.28, 9.52, 5.15], [0.28, 6.51, 6.14], [1.86, 8.51, 7.16], [-1.33, 5.51, 8.14], [0.27, 7.51, 9.14], [1.84, 9.52, 10.16], [1.85, 6.5, 11.19], [0.32, 8.48, 12.1], [-0.02, 5.53, 13.33], [-0.3, 8.5, 14.6], [1.33, 6.49, 15.48], [1.33, 9.52, 16.53], [-0.25, 7.5, 17.54], [1.32, 5.5, 18.52], [1.32, 8.51, 19.52], [-0.28, 6.51, 20.53], [2.89, 9.52, 21.53], [1.3, 7.52, 22.51], [-0.29, 5.5, 23.52], [-0.29, 8.52, 24.54], [1.87, 3.51, 2.14], [1.88, 0.49, 3.15], [3.46, 2.51, 4.16], [1.86, 4.51, 5.15], [1.86, 1.5, 6.14], [3.44, 3.51, 7.15], [0.26, 0.49, 8.15], [1.84, 2.49, 9.11], [3.42, 4.51, 10.14], [3.41, 1.47, 11.08], [1.7, 3.56, 11.93], [1.55, 0.5, 13.32], [1.25, 3.5, 14.58], [2.92, 1.47, 15.6], [2.91, 4.52, 16.53], [1.32, 2.5, 17.54], [2.91, 0.49, 18.54], [2.9, 3.51, 19.52], [1.31, 1.5, 20.54], [4.47, 4.51, 21.53], [2.88, 2.51, 22.52], [1.29, 0.49, 23.52], [1.29, 3.51, 24.54], [3.46, 8.52, 2.14], [3.46, 5.5, 3.16], [5.04, 7.52, 4.16], [3.45, 9.52, 5.14], [3.45, 6.51, 6.15], [5.02, 8.51, 7.16], [1.85, 5.51, 8.15], [3.43, 7.5, 9.15], [5.0, 9.52, 10.15], [5.0, 6.49, 11.2], [3.5, 8.51, 12.1], [3.17, 5.4, 13.34], [2.83, 8.51, 14.58], [4.48, 6.5, 15.49], [4.5, 9.52, 16.52], [2.9, 7.5, 17.53], [4.48, 5.51, 18.53], [4.48, 8.52, 19.52], [2.89, 6.51, 20.53], [6.06, 9.52, 21.53], [4.46, 7.52, 22.51], [2.88, 5.5, 23.52], [2.88, 8.52, 24.54], [6.63, 8.52, 2.14], [6.63, 5.5, 3.15], [8.21, 7.52, 4.16], [6.62, 9.52, 5.15], [6.61, 6.51, 6.14], [8.19, 8.52, 7.14], [5.02, 5.5, 8.16], [6.59, 7.5, 9.13], [8.14, 9.55, 10.09], [8.15, 6.48, 11.16], [6.64, 8.5, 12.08], [6.36, 5.53, 13.35], [6.02, 8.48, 14.58], [7.68, 6.51, 15.5], [7.66, 9.52, 16.52], [6.07, 7.51, 17.54], [7.66, 5.51, 18.54], [7.65, 8.52, 19.52], [6.06, 6.51, 20.54], [9.23, 9.52, 21.53], [7.63, 7.52, 22.52], [6.04, 5.5, 23.52], [6.05, 8.52, 24.54], [3.17, 2.45, 13.34]], "top_of_the_easiest_route_A": [[-1.58, 9.49, 0.0], [-1.21, 6.52, 1.23], [-1.96, 6.52, 25.45], [1.58, 9.49, 0.0], [1.96, 6.52, 1.23], [1.21, 6.52, 25.45], [3.17, 4.48, 0.0], [3.54, 1.51, 1.23], [2.8, 1.51, 25.45], [4.75, 9.49, 0.0], [5.13, 6.52, 1.23], [4.38, 6.52, 25.45], [7.92, 9.49, 0.0], [8.3, 6.52, 1.23], [7.55, 6.52, 25.45], [-2.89, 8.54, 2.14], [-2.88, 5.53, 3.16], [-1.31, 7.56, 4.16], [-2.9, 9.57, 5.15], [-2.91, 6.58, 6.14], [-1.33, 8.59, 7.15], [-4.51, 5.6, 8.15], [-2.93, 7.6, 9.14], [-1.35, 9.63, 10.17], [-1.39, 6.64, 11.16], [-3.02, 8.62, 12.09], [-3.18, 5.66, 13.31], [-2.97, 8.44, 14.67], [-1.74, 6.34, 15.53], [-1.77, 9.42, 16.66], [-3.39, 7.41, 17.54], [-1.83, 5.42, 18.52], [-1.84, 8.43, 19.55], [-3.43, 6.44, 20.53], [-0.27, 9.46, 21.54], [-1.87, 7.48, 22.52], [-3.46, 5.47, 23.52], [-3.46, 8.51, 24.54], [0.28, 8.54, 2.14], [0.29, 5.53, 3.16], [1.86, 7.56, 4.16], [0.27, 9.57, 5.15], [0.26, 6.58, 6.14], [1.84, 8.59, 7.15], [-1.35, 5.6, 8.14], [0.24, 7.6, 9.13], [1.81, 9.64, 10.15], [1.83, 6.64, 11.13], [0.28, 8.59, 12.1], [-0.0, 5.73, 13.27], [-0.18, 8.47, 14.63], [1.39, 6.33, 15.49], [1.38, 9.43, 16.57], [-0.21, 7.38, 17.54], [1.33, 5.4, 18.51], [1.33, 8.44, 19.53], [-0.26, 6.44, 20.53], [2.9, 9.47, 21.53], [1.3, 7.48, 22.52], [-0.29, 5.47, 23.52], [-0.29, 8.51, 24.54], [1.87, 3.53, 2.14], [1.87, 0.52, 3.16], [3.45, 2.55, 4.16], [1.85, 4.56, 5.14], [1.84, 1.56, 6.14], [3.43, 3.58, 7.15], [0.25, 0.58, 8.16], [1.82, 2.58, 9.12], [3.41, 4.63, 10.12], [3.36, 1.61, 11.17], [1.79, 3.71, 11.92], [1.66, 0.57, 13.32], [0.5, 3.07, 14.1], [2.98, 1.44, 15.51], [2.95, 4.37, 16.52], [1.33, 2.41, 17.5], [2.92, 0.43, 18.53], [2.91, 3.43, 19.52], [1.32, 1.44, 20.53], [4.48, 4.45, 21.54], [2.89, 2.47, 22.52], [1.29, 0.46, 23.53], [1.29, 3.5, 24.54], [3.45, 8.54, 2.14], [3.46, 5.53, 3.15], [5.03, 7.56, 4.16], [3.44, 9.57, 5.15], [3.43, 6.58, 6.14], [5.01, 8.59, 7.15], [1.84, 5.6, 8.13], [3.42, 7.6, 9.13], [4.98, 9.65, 10.13], [5.02, 6.64, 11.17], [3.45, 8.63, 12.07], [3.36, 5.94, 13.23], [2.84, 8.42, 14.58], [4.51, 6.34, 15.6], [4.49, 9.45, 16.53], [2.91, 7.41, 17.54], [4.48, 5.42, 18.56], [4.49, 8.45, 19.53], [2.9, 6.44, 20.53], [6.07, 9.47, 21.53], [4.47, 7.48, 22.51], [2.88, 5.47, 23.52], [2.88, 8.51, 24.54], [6.62, 8.54, 2.14], [6.63, 5.53, 3.16], [8.2, 7.56, 4.16], [6.61, 9.57, 5.15], [6.6, 6.57, 6.14], [8.18, 8.59, 7.14], [5.01, 5.6, 8.15], [6.58, 7.6, 9.13], [8.13, 9.65, 10.09], [8.15, 6.62, 11.19], [6.59, 8.68, 12.04], [6.43, 5.6, 13.32], [5.74, 8.37, 14.45], [7.62, 6.32, 15.63], [7.66, 9.37, 16.46], [6.06, 7.42, 17.56], [7.68, 5.42, 18.58], [7.66, 8.44, 19.52], [6.07, 6.45, 20.54], [9.24, 9.46, 21.53], [7.64, 7.48, 22.51], [6.05, 5.47, 23.53], [6.05, 8.51, 24.54], [2.77, 3.63, 14.04]]}, "run_times": ["search for forms and paths on the learned potential PET-MAD, 15 runs (127 to 131 atoms): 1 to 1,121 s each on 8 vCPUs (AMD EPYC, AMD EPYC 9755, Intel Xeon).", "search for forms and paths on the learned potential PET-MAD, 2 runs (129 to 131 atoms): 1,556 to 2,250 s each on 16 vCPUs (AMD EPYC 9755, Intel Xeon 6975P-C).", "force constants on the learned potential PET-MAD, from which DFT's optimiser starts, 5 runs (130 to 131 atoms): 46 to 84 s each on 8 vCPUs (AMD EPYC 9755).", "r²SCAN relaxations of forms, paths and saddles in the DFT code, 5 runs (130 to 131 atoms): 25 to 165 s each on one H100.", "r²SCAN single point, with a search for lower electronic states, in the DFT code, 7 runs (127 to 131 atoms): 32 to 53 s each on one H100.", "PBEsol stresses of the perfect crystal, for its lattice, in the DFT code (1 atoms): 4 s on 16 vCPUs (AMD EPYC).", "PBEsol single point, with a search for lower electronic states, in the DFT code, 5 runs (128 to 131 atoms): 22 to 24 s each on one H100.", "RPBE stresses of the perfect crystal, for its lattice, in the DFT code (1 atoms): 5 s on 16 vCPUs (AMD EPYC).", "RPBE single point, with a search for lower electronic states, in the DFT code, 4 runs (130 to 131 atoms): 21 to 25 s each on one H100.", "r²SCAN relaxations of forms, paths and saddles in the DFT code, in which at least one calculation stopped for want of memory, 8 runs: 299 to 790 s each on 8 vCPUs (AMD EPYC).", "r²SCAN relaxations of forms, paths and saddles in the DFT code, 8 runs (127 to 129 atoms): 307 to 845 s each on 16 vCPUs (AMD EPYC).", "r²SCAN single point, with a search for lower electronic states, in the DFT code, 5 runs (127 to 129 atoms): 23 to 39 s each on one H200.", "RPBE single point, with a search for lower electronic states, in the DFT code, 5 runs (127 to 129 atoms): 15 to 24 s each on one H200.", "PBEsol single point, with a search for lower electronic states, in the DFT code, 4 runs (127 to 129 atoms): 16 to 26 s each on one H200.", "r²SCAN single point, with a search for lower electronic states, in the DFT code (128 atoms): 315 s on 16 vCPUs (AMD EPYC).", "PBEsol single point, with a search for lower electronic states, in the DFT code (128 atoms): 95 s on 16 vCPUs (AMD EPYC).", "RPBE single point, with a search for lower electronic states, in the DFT code (128 atoms): 134 s on 16 vCPUs (AMD EPYC)."]}